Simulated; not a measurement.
{"material": "amorphous In₀.₈Hf₀.₂O₁.₆ on 4H-SiC", "family": "amorphous insulators on GaN and silicon carbide", "design": {"channel": "4H-SiC", "host": "In", "guest": "Hf", "share": 0.2, "nitrogen": 0}, "what": "one periodic stack of amorphous In₀.₈Hf₀.₂O₁.₆ and 4H-SiC(0001), with two interfaces", "formula": "Hf8In32C120H24O76Si120", "method": "Quenched from the melt with the learned potential PET-MAD, and partly relaxed in r²SCAN with the channel's inner planes held. The barriers use this stack's line-up, HSE06 edges for the channel, and dielectric-dependent PBE0 edges for the vibrating glass. The channel is two mirrored halves, whose backs are capped with hydrogen and face each other across a gap.", "check_against_measurements": {"summary": "Barriers for holes were compared with 18 photoemission values from three groups, mostly of simple oxides on GaN. A change of insulator within one group's values was 0.63 eV off, against 1.03 eV for predicting no change, but among the metal oxides alone it was hardly better than predicting no change. Barriers for electrons failed the same check (1.6 eV off, no better than no change), and oxynitrides, the interface's own dipole and the other properties are unchecked.", "properties": {"barrier for holes": {"bar": "missed, with an error in a change of 0.63 eV, where 0.5 was allowed and predicting no change gives 1.03", "least_change_taken_as_resolved": "0.65 eV"}}, "failed": {"barrier for electrons": "an error in a change of 1.63 eV, against a bar of 0.50 and 1.60 for predicting no change"}}, "known_limit": "Against 12 measured cases on GaN and SiC, ten of this method's conduction edges were within about 0.8 eV, as often high as low. MgO's was about 3 eV too low, and that of an oxide of Al and Ti 1.5 eV too high. So a change in the barrier for electrons between insulators was no better than predicting none.", "caveats": ["By our own rule, a cell is partly crystallised if its cations' strongest Bragg peak is over half a perfect crystal's. Glassy ones have 0.15 to 0.4 of it, and some lie between.", "The hybrid's gaps of these glasses can miss those of real films by about 2 eV either way. Silica's is 9.9 eV against a measured 8.9 (Afanas'ev and Stesmans, 2000), and MgO's barriers on GaN are 2.3 eV for holes and 0.1 for electrons, against a measured 1.2 and 2.8 (Supardan and colleagues, 2019)."], "quench_ps": 13.8, "partly_crystallised": false, "strongest_bragg_peak_of_the_cations": 0.276, "barriers_ev": {"electrons": -1.834, "holes": 1.885}, "r2scan_gap_at_one_k_point_ev": 1.059, "largest_force_left_ev_angstrom": 0.377, "structure_from_learned_potential": {"lattice_angstrom": [[9.228, 5.328, 0.0], [-9.228, 5.328, 0.0], [0.0, 0.0, 44.832]], "sites_fractional": [["Si", 0.0025, 0.5042, 0.6116], ["Si", 0.1695, 0.8366, 0.6118], ["Si", 0.001, 0.0032, 0.6111], ["Si", 0.167, 0.3354, 0.6114], ["Si", 0.3373, 0.6691, 0.6117], ["Si", 0.3334, 0.1701, 0.6122], ["Si", 0.5011, 0.5022, 0.6119], ["Si", 0.6661, 0.8374, 0.6124], ["Si", 0.4983, 0.0022, 0.612], ["Si", 0.6684, 0.3365, 0.6121], ["Si", 0.8322, 0.6688, 0.6115], ["Si", 0.8326, 0.1695, 0.6115], ["C", 0.1691, 0.6696, 0.5978], ["C", 0.3329, 0.0034, 0.5976], ["C", 0.167, 0.169, 0.5972], ["C", 0.3343, 0.5009, 0.5976], ["C", 0.5012, 0.8365, 0.5974], ["C", 0.5013, 0.3354, 0.5979], ["C", 0.6663, 0.6699, 0.5977], ["C", 0.8339, 0.003, 0.5977], ["C", 0.6667, 0.1692, 0.5978], ["C", 0.835, 0.503, 0.5976], ["C", 0.001, 0.8353, 0.598], ["C", 0.0002, 0.3359, 0.5977], ["Si", 0.1671, 0.6672, 0.5554], ["Si", 0.3332, 0.0007, 0.5555], ["Si", 0.1667, 0.167, 0.5553], ["Si", 0.3336, 0.5, 0.5554], ["Si", 0.5003, 0.8338, 0.5555], ["Si", 0.5001, 0.3335, 0.5556], ["Si", 0.6662, 0.6672, 0.5555], ["Si", 0.8332, 0.0005, 0.5554], ["Si", 0.6666, 0.1671, 0.5555], ["Si", 0.8335, 0.5004, 0.5554], ["Si", 0.0002, 0.8336, 0.5555], ["Si", 0.9999, 0.3337, 0.5554], ["C", 0.1667, 0.5, 0.5412], ["C", 0.3333, 0.8333, 0.5412], ["C", 0.1667, 1.0, 0.5412], ["C", 0.3333, 0.3333, 0.5412], ["C", 0.5, 0.6667, 0.5412], ["C", 0.5, 0.1667, 0.5412], ["C", 0.6667, 0.5, 0.5412], ["C", 0.8333, 0.8333, 0.5412], ["C", 0.6667, 1.0, 0.5412], ["C", 0.8333, 0.3333, 0.5412], ["C", 0.0, 0.6667, 0.5412], ["C", 0.0, 0.1667, 0.5412], ["Si", 0.1667, 0.5, 0.4989], ["Si", 0.3333, 0.8333, 0.4989], ["Si", 0.1667, 1.0, 0.4989], ["Si", 0.3333, 0.3333, 0.4989], ["Si", 0.5, 0.6667, 0.4989], ["Si", 0.5, 0.1667, 0.4989], ["Si", 0.6667, 0.5, 0.4989], ["Si", 0.8333, 0.8333, 0.4989], ["Si", 0.6667, 1.0, 0.4989], ["Si", 0.8333, 0.3333, 0.4989], ["Si", 0.0, 0.6667, 0.4989], ["Si", 0.0, 0.1667, 0.4989], ["C", 0.1667, 0.6667, 0.4849], ["C", 0.3333, 0.0, 0.4849], ["C", 0.1667, 0.1667, 0.4849], ["C", 0.3333, 0.5, 0.4849], ["C", 0.5, 0.8333, 0.4849], ["C", 0.5, 0.3333, 0.4849], ["C", 0.6667, 0.6667, 0.4849], ["C", 0.8333, 0.0, 0.4849], ["C", 0.6667, 0.1667, 0.4849], ["C", 0.8333, 0.5, 0.4849], ["C", 0.0, 0.8333, 0.4849], ["C", 0.0, 0.3333, 0.4849], ["Si", 0.1667, 0.6667, 0.4428], ["Si", 0.3333, 0.0, 0.4428], ["Si", 0.1667, 0.1667, 0.4428], ["Si", 0.3333, 0.5, 0.4428], ["Si", 0.5, 0.8333, 0.4428], ["Si", 0.5, 0.3333, 0.4428], ["Si", 0.6667, 0.6667, 0.4428], ["Si", 0.8333, 0.0, 0.4428], ["Si", 0.6667, 0.1667, 0.4428], ["Si", 0.8333, 0.5, 0.4428], ["Si", 0.0, 0.8333, 0.4428], ["Si", 0.0, 0.3333, 0.4428], ["C", 1.0, 0.5, 0.4289], ["C", 0.1667, 0.8333, 0.4289], ["C", 0.0, 0.0, 0.4289], ["C", 0.1667, 0.3333, 0.4289], ["C", 0.3333, 0.6667, 0.4289], ["C", 0.3333, 0.1667, 0.4289], ["C", 0.5, 0.5, 0.4289], ["C", 0.6667, 0.8333, 0.4289], ["C", 0.5, 1.0, 0.4289], ["C", 0.6667, 0.3333, 0.4289], ["C", 0.8333, 0.6667, 0.4289], ["C", 0.8333, 0.1667, 0.4289], ["Si", 1.0, 0.5, 0.3866], ["Si", 0.1667, 0.8333, 0.3866], ["Si", 0.0, 0.0, 0.3866], ["Si", 0.1667, 0.3333, 0.3866], ["Si", 0.3333, 0.6667, 0.3866], ["Si", 0.3333, 0.1667, 0.3866], ["Si", 0.5, 0.5, 0.3866], ["Si", 0.6667, 0.8333, 0.3866], ["Si", 0.5, 1.0, 0.3866], ["Si", 0.6667, 0.3333, 0.3866], ["Si", 0.8333, 0.6667, 0.3866], ["Si", 0.8333, 0.1667, 0.3866], ["C", 0.1667, 0.6667, 0.3725], ["C", 0.3333, 0.0, 0.3725], ["C", 0.1667, 0.1667, 0.3725], ["C", 0.3333, 0.5, 0.3725], ["C", 0.5, 0.8333, 0.3725], ["C", 0.5, 0.3333, 0.3725], ["C", 0.6667, 0.6667, 0.3725], ["C", 0.8333, 0.0, 0.3725], ["C", 0.6667, 0.1667, 0.3725], ["C", 0.8333, 0.5, 0.3725], ["C", 0.0, 0.8333, 0.3725], ["C", 0.0, 0.3333, 0.3725], ["H", 0.1667, 0.6667, 0.3487], ["H", 0.3333, 0.0, 0.3487], ["H", 0.1667, 0.1667, 0.3487], ["H", 0.3333, 0.5, 0.3487], ["H", 0.5, 0.8333, 0.3487], ["H", 0.5, 0.3333, 0.3487], ["H", 0.6667, 0.6667, 0.3487], ["H", 0.8333, 0.0, 0.3487], ["H", 0.6667, 0.1667, 0.3487], ["H", 0.8333, 0.5, 0.3487], ["H", 0.0, 0.8333, 0.3487], ["H", 0.0, 0.3333, 0.3487], ["Si", 0.0026, 0.4994, 1.0], ["Si", 0.1687, 0.8365, 0.0014], ["Si", 0.0012, 0.9977, 0.9986], ["Si", 0.1673, 0.3298, 0.9995], ["Si", 0.3327, 0.671, 0.0004], ["Si", 0.3334, 0.1671, 0.9989], ["Si", 0.503, 0.5014, 0.9983], ["Si", 0.6654, 0.8318, 0.9983], ["Si", 0.5043, 0.001, 0.0017], ["Si", 0.6686, 0.3381, 0.9992], ["Si", 0.8372, 0.6648, 0.9989], ["Si", 0.8369, 0.1665, 0.9999], ["C", 0.1663, 0.6681, 0.0145], ["C", 0.3366, 0.0026, 0.0142], ["C", 0.1661, 0.164, 0.0137], ["C", 0.3345, 0.5008, 0.0124], ["C", 0.5021, 0.8331, 0.0146], ["C", 0.5001, 0.3345, 0.0131], ["C", 0.6692, 0.6667, 0.0127], ["C", 0.834, 0.9979, 0.0127], ["C", 0.6709, 0.1704, 0.0136], ["C", 0.8358, 0.5002, 0.0139], ["C", 0.0001, 0.8332, 0.0139], ["C", 0.0025, 0.3324, 0.0141], ["Si", 0.1664, 0.6668, 0.0563], ["Si", 0.3339, 0.0008, 0.0562], ["Si", 0.1662, 0.166, 0.0559], ["Si", 0.3337, 0.5, 0.0554], ["Si", 0.5006, 0.8331, 0.0563], ["Si", 0.4999, 0.3337, 0.0556], ["Si", 0.6671, 0.6666, 0.0554], ["Si", 0.8334, 0.9994, 0.0555], ["Si", 0.6678, 0.1678, 0.0559], ["Si", 0.8336, 0.5001, 0.0559], ["Si", 0.9995, 0.8333, 0.056], ["Si", 0.0004, 0.333, 0.0561], ["C", 0.1667, 0.5, 0.0701], ["C", 0.3333, 0.8333, 0.0701], ["C", 0.1667, 1.0, 0.0701], ["C", 0.3333, 0.3333, 0.0701], ["C", 0.5, 0.6667, 0.0701], ["C", 0.5, 0.1667, 0.0701], ["C", 0.6667, 0.5, 0.0701], ["C", 0.8333, 0.8333, 0.0701], ["C", 0.6667, 1.0, 0.0701], ["C", 0.8333, 0.3333, 0.0701], ["C", 0.0, 0.6667, 0.0701], ["C", 0.0, 0.1667, 0.0701], ["Si", 0.1667, 0.5, 0.1123], ["Si", 0.3333, 0.8333, 0.1123], ["Si", 0.1667, 1.0, 0.1123], ["Si", 0.3333, 0.3333, 0.1123], ["Si", 0.5, 0.6667, 0.1123], ["Si", 0.5, 0.1667, 0.1123], ["Si", 0.6667, 0.5, 0.1123], ["Si", 0.8333, 0.8333, 0.1123], ["Si", 0.6667, 1.0, 0.1123], ["Si", 0.8333, 0.3333, 0.1123], ["Si", 0.0, 0.6667, 0.1123], ["Si", 0.0, 0.1667, 0.1123], ["C", 0.1667, 0.6667, 0.1264], ["C", 0.3333, 0.0, 0.1264], ["C", 0.1667, 0.1667, 0.1264], ["C", 0.3333, 0.5, 0.1264], ["C", 0.5, 0.8333, 0.1264], ["C", 0.5, 0.3333, 0.1264], ["C", 0.6667, 0.6667, 0.1264], ["C", 0.8333, 0.0, 0.1264], ["C", 0.6667, 0.1667, 0.1264], ["C", 0.8333, 0.5, 0.1264], ["C", 0.0, 0.8333, 0.1264], ["C", 0.0, 0.3333, 0.1264], ["Si", 0.1667, 0.6667, 0.1685], ["Si", 0.3333, 0.0, 0.1685], ["Si", 0.1667, 0.1667, 0.1685], ["Si", 0.3333, 0.5, 0.1685], ["Si", 0.5, 0.8333, 0.1685], ["Si", 0.5, 0.3333, 0.1685], ["Si", 0.6667, 0.6667, 0.1685], ["Si", 0.8333, 0.0, 0.1685], ["Si", 0.6667, 0.1667, 0.1685], ["Si", 0.8333, 0.5, 0.1685], ["Si", 0.0, 0.8333, 0.1685], ["Si", 0.0, 0.3333, 0.1685], ["C", 1.0, 0.5, 0.1824], ["C", 0.1667, 0.8333, 0.1824], ["C", 0.0, 0.0, 0.1824], ["C", 0.1667, 0.3333, 0.1824], ["C", 0.3333, 0.6667, 0.1824], ["C", 0.3333, 0.1667, 0.1824], ["C", 0.5, 0.5, 0.1824], ["C", 0.6667, 0.8333, 0.1824], ["C", 0.5, 1.0, 0.1824], ["C", 0.6667, 0.3333, 0.1824], ["C", 0.8333, 0.6667, 0.1824], ["C", 0.8333, 0.1667, 0.1824], ["Si", 1.0, 0.5, 0.2246], ["Si", 0.1667, 0.8333, 0.2246], ["Si", 0.0, 0.0, 0.2246], ["Si", 0.1667, 0.3333, 0.2246], ["Si", 0.3333, 0.6667, 0.2246], ["Si", 0.3333, 0.1667, 0.2246], ["Si", 0.5, 0.5, 0.2246], ["Si", 0.6667, 0.8333, 0.2246], ["Si", 0.5, 1.0, 0.2246], ["Si", 0.6667, 0.3333, 0.2246], ["Si", 0.8333, 0.6667, 0.2246], ["Si", 0.8333, 0.1667, 0.2246], ["C", 0.1667, 0.6667, 0.2387], ["C", 0.3333, 0.0, 0.2387], ["C", 0.1667, 0.1667, 0.2387], ["C", 0.3333, 0.5, 0.2387], ["C", 0.5, 0.8333, 0.2387], ["C", 0.5, 0.3333, 0.2387], ["C", 0.6667, 0.6667, 0.2387], ["C", 0.8333, 0.0, 0.2387], ["C", 0.6667, 0.1667, 0.2387], ["C", 0.8333, 0.5, 0.2387], ["C", 0.0, 0.8333, 0.2387], ["C", 0.0, 0.3333, 0.2387], ["H", 0.1667, 0.6667, 0.2626], ["H", 0.3333, 0.0, 0.2626], ["H", 0.1667, 0.1667, 0.2626], ["H", 0.3333, 0.5, 0.2626], ["H", 0.5, 0.8333, 0.2626], ["H", 0.5, 0.3333, 0.2626], ["H", 0.6667, 0.6667, 0.2626], ["H", 0.8333, 0.0, 0.2626], ["H", 0.6667, 0.1667, 0.2626], ["H", 0.8333, 0.5, 0.2626], ["H", 0.0, 0.8333, 0.2626], ["H", 0.0, 0.3333, 0.2626], ["O", 0.0115, 0.1727, 0.913], ["O", 0.688, 0.1821, 0.7055], ["O", 0.4855, 0.5154, 0.8287], ["In", 0.9746, 0.6916, 0.7283], ["Hf", 0.5369, 0.8672, 0.8689], ["In", 0.8774, 0.1968, 0.8745], ["O", 0.2154, 0.4916, 0.7921], ["O", 0.6782, 0.6781, 0.7095], ["In", 0.4184, 0.6588, 0.8062], ["O", 0.0093, 0.5093, 0.6486], ["O", 0.3528, 0.6544, 0.8536], ["O", 0.1311, 0.7402, 0.9115], ["In", 0.1065, 0.6098, 0.7922], ["Hf", 0.7093, 0.6544, 0.8378], ["O", 0.4434, 0.9873, 0.8609], ["O", 0.3288, 0.6885, 0.9643], ["O", 0.489, 0.0031, 0.6478], ["In", 0.55, 0.2196, 0.7345], ["O", 0.5344, 0.5894, 0.8992], ["O", 0.32, 0.1663, 0.9627], ["O", 0.1331, 0.9988, 0.9068], ["O", 0.7058, 0.0057, 0.8972], ["O", 0.5021, 0.4994, 0.6487], ["O", 0.6559, 0.8273, 0.9615], ["In", 0.2057, 0.0067, 0.6794], ["O", 0.5294, 0.6663, 0.7678], ["O", 0.8269, 0.7796, 0.9148], ["Hf", 0.0305, 0.362, 0.9341], ["Hf", 0.8001, 0.4271, 0.7816], ["In", 0.3248, 0.8833, 0.741], ["O", 0.6792, 0.3476, 0.6487], ["O", 0.0016, 0.0041, 0.6482], ["O", 0.8294, 0.5083, 0.7045], ["In", 0.6638, 0.1804, 0.9388], ["O", 0.1599, 0.3142, 0.9626], ["O", 0.8417, 0.1654, 0.9628], ["In", 0.6681, 0.5069, 0.6776], ["In", 0.997, 0.1662, 0.6763], ["In", 0.197, 0.6321, 0.8842], ["O", 0.9366, 0.4603, 0.8175], ["O", 0.6685, 0.349, 0.9628], ["O", 0.8232, 0.6692, 0.648], ["In", 0.088, 0.2738, 0.8059], ["In", 0.8405, 0.1734, 0.7389], ["Hf", 0.2088, 0.1835, 0.9284], ["O", 0.3556, 0.2718, 0.8961], ["O", 0.8648, 0.6533, 0.8602], ["O", 0.9857, 0.4633, 0.7568], ["O", 0.8509, 0.6623, 0.9624], ["O", 0.3265, 0.1761, 0.6488], ["O", 0.4226, 0.1138, 0.7776], ["O", 0.6233, 0.4201, 0.7616], ["O", 0.1665, 0.893, 0.8311], ["In", 0.6165, 0.9886, 0.6789], ["In", 0.4716, 0.3253, 0.8003], ["O", 0.1701, 0.6861, 0.7174], ["O", 0.5349, 0.8877, 0.8183], ["In", 0.1788, 0.0856, 0.8482], ["O", 0.8433, 0.2982, 0.9135], ["O", 0.692, 0.4497, 0.8201], ["O", 0.9359, 0.6554, 0.7751], ["O", 0.1674, 0.1676, 0.7018], ["In", 0.191, 0.6709, 0.6726], ["In", 0.3397, 0.8856, 0.9353], ["O", 0.8315, 0.1738, 0.6487], ["In", 0.6758, 0.5463, 0.9269], ["In", 0.4949, 0.497, 0.7394], ["In", 0.753, 0.9568, 0.8091], ["In", 0.6413, 0.8233, 0.7356], ["O", 0.4935, 0.8713, 0.7168], ["O", 0.4034, 0.1955, 0.8388], ["O", 0.991, 0.3221, 0.7037], ["O", 0.1111, 0.0888, 0.8022], ["In", 0.8197, 0.9662, 0.9309], ["In", 0.0257, 0.8647, 0.7952], ["O", 0.2267, 0.4789, 0.9118], ["O", 0.8115, 0.7927, 0.8053], ["O", 0.8938, 0.1453, 0.8305], ["O", 0.329, 0.4975, 0.7121], ["In", 0.8281, 0.8326, 0.6767], ["O", 0.0085, 0.4489, 0.8731], ["O", 0.3561, 0.0531, 0.7142], ["O", 0.3436, 0.6666, 0.6479], ["O", 0.1692, 0.8492, 0.965], ["O", 0.668, 0.4096, 0.8923], ["O", 0.3356, 0.329, 0.7675], ["O", 0.5129, 0.0026, 0.9654], ["O", 0.4698, 0.093, 0.9152], ["In", 0.1523, 0.4437, 0.7376], ["O", 0.0023, 0.9886, 0.9611], ["O", 0.4133, 0.7825, 0.9066], ["O", 0.7003, 0.234, 0.8584], ["O", 0.1276, 0.912, 0.7536], ["O", 0.3015, 0.7901, 0.7839], ["Hf", 0.8331, 0.4532, 0.8574], ["O", 0.5084, 0.5094, 0.9611], ["In", 0.8427, 0.3539, 0.6779], ["In", 0.1827, 0.1298, 0.7497], ["Hf", 0.0151, 0.8183, 0.9312], ["O", 0.0115, 0.4891, 0.964], ["O", 0.717, 0.228, 0.7663], ["In", 0.3903, 0.98, 0.8146], ["O", 0.1733, 0.2797, 0.8507], ["O", 0.8074, 0.9991, 0.701], ["O", 0.0079, 0.849, 0.6978], ["O", 0.7743, 0.9846, 0.764], ["O", 0.1757, 0.8363, 0.6488], ["O", 0.0484, 0.2315, 0.7579], ["O", 0.6817, 0.8161, 0.8521], ["Hf", 0.5124, 0.2026, 0.8774], ["In", 0.3317, 0.3577, 0.6778], ["O", 0.6709, 0.849, 0.649], ["In", 0.4374, 0.6318, 0.9346], ["In", 0.36, 0.4499, 0.8708], ["O", 0.1631, 0.3312, 0.6482], ["O", 0.4991, 0.3579, 0.7051]]}, "structure_after_r2scan": {"lattice_angstrom": [[9.228, 5.328, 0.0], [-9.228, 5.328, 0.0], [0.0, 0.0, 44.832]], "sites_fractional": [["Si", 0.0007, 0.5016, 0.6111], ["Si", 0.1682, 0.8357, 0.611], ["Si", 0.0003, 0.0015, 0.6109], ["Si", 0.1666, 0.3341, 0.6115], ["Si", 0.3373, 0.6676, 0.6116], ["Si", 0.3328, 0.1688, 0.6122], ["Si", 0.5004, 0.5005, 0.6121], ["Si", 0.666, 0.8359, 0.6123], ["Si", 0.498, 1.0, 0.6123], ["Si", 0.667, 0.3345, 0.612], ["Si", 0.8314, 0.6667, 0.6114], ["Si", 0.8322, 0.1675, 0.6114], ["C", 0.1683, 0.668, 0.5977], ["C", 0.3332, 0.0027, 0.5977], ["C", 0.1664, 0.1678, 0.5974], ["C", 0.3339, 0.4995, 0.5978], ["C", 0.501, 0.835, 0.5975], ["C", 0.5005, 0.3342, 0.598], ["C", 0.6656, 0.6683, 0.5979], ["C", 0.8334, 0.0013, 0.5977], ["C", 0.6661, 0.1674, 0.598], ["C", 0.8337, 0.5012, 0.5976], ["C", 0.9996, 0.8338, 0.5978], ["C", 0.9999, 0.3342, 0.5977], ["Si", 0.167, 0.6669, 0.5554], ["Si", 0.3335, 0.0007, 0.5555], ["Si", 0.1666, 0.1668, 0.5553], ["Si", 0.3336, 0.4997, 0.5554], ["Si", 0.5004, 0.8336, 0.5555], ["Si", 0.5, 0.3332, 0.5556], ["Si", 0.666, 0.6669, 0.5556], ["Si", 0.8331, 0.0002, 0.5554], ["Si", 0.6664, 0.1667, 0.5556], ["Si", 0.8333, 0.5001, 0.5553], ["Si", 0.9998, 0.8333, 0.5553], ["Si", 0.9999, 0.3333, 0.5553], ["C", 0.1667, 0.5, 0.5412], ["C", 0.3333, 0.8333, 0.5412], ["C", 0.1667, 1.0, 0.5412], ["C", 0.3333, 0.3333, 0.5412], ["C", 0.5, 0.6667, 0.5412], ["C", 0.5, 0.1667, 0.5412], ["C", 0.6667, 0.5, 0.5412], ["C", 0.8333, 0.8333, 0.5412], ["C", 0.6667, 1.0, 0.5412], ["C", 0.8333, 0.3333, 0.5412], ["C", 0.0, 0.6667, 0.5412], ["C", 0.0, 0.1667, 0.5412], ["Si", 0.1667, 0.5, 0.4989], ["Si", 0.3333, 0.8333, 0.4989], ["Si", 0.1667, 1.0, 0.4989], ["Si", 0.3333, 0.3333, 0.4989], ["Si", 0.5, 0.6667, 0.4989], ["Si", 0.5, 0.1667, 0.4989], ["Si", 0.6667, 0.5, 0.4989], ["Si", 0.8333, 0.8333, 0.4989], ["Si", 0.6667, 1.0, 0.4989], ["Si", 0.8333, 0.3333, 0.4989], ["Si", 0.0, 0.6667, 0.4989], ["Si", 0.0, 0.1667, 0.4989], ["C", 0.1667, 0.6667, 0.4849], ["C", 0.3333, 0.0, 0.4849], ["C", 0.1667, 0.1667, 0.4849], ["C", 0.3333, 0.5, 0.4849], ["C", 0.5, 0.8333, 0.4849], ["C", 0.5, 0.3333, 0.4849], ["C", 0.6667, 0.6667, 0.4849], ["C", 0.8333, 0.0, 0.4849], ["C", 0.6667, 0.1667, 0.4849], ["C", 0.8333, 0.5, 0.4849], ["C", 0.0, 0.8333, 0.4849], ["C", 0.0, 0.3333, 0.4849], ["Si", 0.1667, 0.6667, 0.4428], ["Si", 0.3333, 0.0, 0.4428], ["Si", 0.1667, 0.1667, 0.4428], ["Si", 0.3333, 0.5, 0.4428], ["Si", 0.5, 0.8333, 0.4428], ["Si", 0.5, 0.3333, 0.4428], ["Si", 0.6667, 0.6667, 0.4428], ["Si", 0.8333, 0.0, 0.4428], ["Si", 0.6667, 0.1667, 0.4428], ["Si", 0.8333, 0.5, 0.4428], ["Si", 0.0, 0.8333, 0.4428], ["Si", 0.0, 0.3333, 0.4428], ["C", 1.0, 0.5, 0.4289], ["C", 0.1667, 0.8333, 0.4289], ["C", 0.0, 0.0, 0.4289], ["C", 0.1667, 0.3333, 0.4289], ["C", 0.3333, 0.6667, 0.4289], ["C", 0.3333, 0.1667, 0.4289], ["C", 0.5, 0.5, 0.4289], ["C", 0.6667, 0.8333, 0.4289], ["C", 0.5, 1.0, 0.4289], ["C", 0.6667, 0.3333, 0.4289], ["C", 0.8333, 0.6667, 0.4289], ["C", 0.8333, 0.1667, 0.4289], ["Si", 1.0, 0.5, 0.3866], ["Si", 0.1667, 0.8333, 0.3866], ["Si", 0.0, 0.0, 0.3866], ["Si", 0.1667, 0.3333, 0.3866], ["Si", 0.3333, 0.6667, 0.3866], ["Si", 0.3333, 0.1667, 0.3866], ["Si", 0.5, 0.5, 0.3866], ["Si", 0.6667, 0.8333, 0.3866], ["Si", 0.5, 1.0, 0.3866], ["Si", 0.6667, 0.3333, 0.3866], ["Si", 0.8333, 0.6667, 0.3866], ["Si", 0.8333, 0.1667, 0.3866], ["C", 0.1667, 0.6667, 0.3725], ["C", 0.3333, 0.0, 0.3725], ["C", 0.1667, 0.1667, 0.3725], ["C", 0.3333, 0.5, 0.3725], ["C", 0.5, 0.8333, 0.3725], ["C", 0.5, 0.3333, 0.3725], ["C", 0.6667, 0.6667, 0.3725], ["C", 0.8333, 0.0, 0.3725], ["C", 0.6667, 0.1667, 0.3725], ["C", 0.8333, 0.5, 0.3725], ["C", 0.0, 0.8333, 0.3725], ["C", 0.0, 0.3333, 0.3725], ["H", 0.1667, 0.6667, 0.3487], ["H", 0.3333, 0.0, 0.3487], ["H", 0.1667, 0.1667, 0.3487], ["H", 0.3333, 0.5, 0.3487], ["H", 0.5, 0.8333, 0.3487], ["H", 0.5, 0.3333, 0.3487], ["H", 0.6667, 0.6667, 0.3487], ["H", 0.8333, 0.0, 0.3487], ["H", 0.6667, 0.1667, 0.3487], ["H", 0.8333, 0.5, 0.3487], ["H", 0.0, 0.8333, 0.3487], ["H", 0.0, 0.3333, 0.3487], ["Si", 0.0023, 0.4974, 0.0002], ["Si", 0.1652, 0.8324, 0.0009], ["Si", 0.9996, 0.9953, 0.9987], ["Si", 0.1664, 0.3273, 0.0], ["Si", 0.331, 0.668, 0.0004], ["Si", 0.3323, 0.164, 0.9995], ["Si", 0.4991, 0.4977, 0.9992], ["Si", 0.664, 0.8294, 0.9987], ["Si", 0.5021, 0.9983, 0.0011], ["Si", 0.6661, 0.3327, 0.9991], ["Si", 0.8335, 0.662, 0.998], ["Si", 0.8364, 0.165, 0.9999], ["C", 0.1652, 0.6661, 0.0145], ["C", 0.3341, 0.9987, 0.0139], ["C", 0.1651, 0.1616, 0.0139], ["C", 0.3325, 0.4985, 0.0128], ["C", 0.5006, 0.8311, 0.0144], ["C", 0.4995, 0.3318, 0.0132], ["C", 0.6672, 0.664, 0.0126], ["C", 0.8327, 0.9961, 0.0127], ["C", 0.6693, 0.1674, 0.0134], ["C", 0.8337, 0.4977, 0.013], ["C", 0.997, 0.8295, 0.0134], ["C", 0.0015, 0.3305, 0.0142], ["Si", 0.1663, 0.6666, 0.0563], ["Si", 0.3334, 0.9998, 0.0561], ["Si", 0.1659, 0.1653, 0.056], ["Si", 0.3332, 0.4997, 0.0557], ["Si", 0.5003, 0.8328, 0.0562], ["Si", 0.4999, 0.3331, 0.0557], ["Si", 0.667, 0.6662, 0.0555], ["Si", 0.8332, 0.999, 0.0556], ["Si", 0.6674, 0.1673, 0.0559], ["Si", 0.8333, 0.4998, 0.0557], ["Si", 0.9988, 0.8323, 0.0559], ["Si", 0.0002, 0.3326, 0.0562], ["C", 0.1667, 0.5, 0.0701], ["C", 0.3333, 0.8333, 0.0701], ["C", 0.1667, 1.0, 0.0701], ["C", 0.3333, 0.3333, 0.0701], ["C", 0.5, 0.6667, 0.0701], ["C", 0.5, 0.1667, 0.0701], ["C", 0.6667, 0.5, 0.0701], ["C", 0.8333, 0.8333, 0.0701], ["C", 0.6667, 1.0, 0.0701], ["C", 0.8333, 0.3333, 0.0701], ["C", 0.0, 0.6667, 0.0701], ["C", 0.0, 0.1667, 0.0701], ["Si", 0.1667, 0.5, 0.1123], ["Si", 0.3333, 0.8333, 0.1123], ["Si", 0.1667, 1.0, 0.1123], ["Si", 0.3333, 0.3333, 0.1123], ["Si", 0.5, 0.6667, 0.1123], ["Si", 0.5, 0.1667, 0.1123], ["Si", 0.6667, 0.5, 0.1123], ["Si", 0.8333, 0.8333, 0.1123], ["Si", 0.6667, 1.0, 0.1123], ["Si", 0.8333, 0.3333, 0.1123], ["Si", 0.0, 0.6667, 0.1123], ["Si", 0.0, 0.1667, 0.1123], ["C", 0.1667, 0.6667, 0.1264], ["C", 0.3333, 0.0, 0.1264], ["C", 0.1667, 0.1667, 0.1264], ["C", 0.3333, 0.5, 0.1264], ["C", 0.5, 0.8333, 0.1264], ["C", 0.5, 0.3333, 0.1264], ["C", 0.6667, 0.6667, 0.1264], ["C", 0.8333, 0.0, 0.1264], ["C", 0.6667, 0.1667, 0.1264], ["C", 0.8333, 0.5, 0.1264], ["C", 0.0, 0.8333, 0.1264], ["C", 0.0, 0.3333, 0.1264], ["Si", 0.1667, 0.6667, 0.1685], ["Si", 0.3333, 0.0, 0.1685], ["Si", 0.1667, 0.1667, 0.1685], ["Si", 0.3333, 0.5, 0.1685], ["Si", 0.5, 0.8333, 0.1685], ["Si", 0.5, 0.3333, 0.1685], ["Si", 0.6667, 0.6667, 0.1685], ["Si", 0.8333, 0.0, 0.1685], ["Si", 0.6667, 0.1667, 0.1685], ["Si", 0.8333, 0.5, 0.1685], ["Si", 0.0, 0.8333, 0.1685], ["Si", 0.0, 0.3333, 0.1685], ["C", 1.0, 0.5, 0.1824], ["C", 0.1667, 0.8333, 0.1824], ["C", 0.0, 0.0, 0.1824], ["C", 0.1667, 0.3333, 0.1824], ["C", 0.3333, 0.6667, 0.1824], ["C", 0.3333, 0.1667, 0.1824], ["C", 0.5, 0.5, 0.1824], ["C", 0.6667, 0.8333, 0.1824], ["C", 0.5, 1.0, 0.1824], ["C", 0.6667, 0.3333, 0.1824], ["C", 0.8333, 0.6667, 0.1824], ["C", 0.8333, 0.1667, 0.1824], ["Si", 1.0, 0.5, 0.2246], ["Si", 0.1667, 0.8333, 0.2246], ["Si", 0.0, 0.0, 0.2246], ["Si", 0.1667, 0.3333, 0.2246], ["Si", 0.3333, 0.6667, 0.2246], ["Si", 0.3333, 0.1667, 0.2246], ["Si", 0.5, 0.5, 0.2246], ["Si", 0.6667, 0.8333, 0.2246], ["Si", 0.5, 1.0, 0.2246], ["Si", 0.6667, 0.3333, 0.2246], ["Si", 0.8333, 0.6667, 0.2246], ["Si", 0.8333, 0.1667, 0.2246], ["C", 0.1667, 0.6667, 0.2387], ["C", 0.3333, 0.0, 0.2387], ["C", 0.1667, 0.1667, 0.2387], ["C", 0.3333, 0.5, 0.2387], ["C", 0.5, 0.8333, 0.2387], ["C", 0.5, 0.3333, 0.2387], ["C", 0.6667, 0.6667, 0.2387], ["C", 0.8333, 0.0, 0.2387], ["C", 0.6667, 0.1667, 0.2387], ["C", 0.8333, 0.5, 0.2387], ["C", 0.0, 0.8333, 0.2387], ["C", 0.0, 0.3333, 0.2387], ["H", 0.1667, 0.6667, 0.2626], ["H", 0.3333, 0.0, 0.2626], ["H", 0.1667, 0.1667, 0.2626], ["H", 0.3333, 0.5, 0.2626], ["H", 0.5, 0.8333, 0.2626], ["H", 0.5, 0.3333, 0.2626], ["H", 0.6667, 0.6667, 0.2626], ["H", 0.8333, 0.0, 0.2626], ["H", 0.6667, 0.1667, 0.2626], ["H", 0.8333, 0.5, 0.2626], ["H", 0.0, 0.8333, 0.2626], ["H", 0.0, 0.3333, 0.2626], ["O", 0.0186, 0.174, 0.9127], ["O", 0.6871, 0.1682, 0.7052], ["O", 0.5333, 0.5461, 0.8382], ["In", 0.9786, 0.6866, 0.7278], ["Hf", 0.543, 0.8902, 0.8716], ["In", 0.8858, 0.1959, 0.8762], ["O", 0.2395, 0.501, 0.8028], ["O", 0.679, 0.6717, 0.7087], ["In", 0.4526, 0.6698, 0.8096], ["O", 0.0043, 0.5035, 0.6482], ["O", 0.3794, 0.6718, 0.8564], ["O", 0.1303, 0.7217, 0.9119], ["In", 0.1436, 0.6265, 0.7993], ["Hf", 0.7371, 0.7012, 0.8658], ["O", 0.4279, 0.9804, 0.8588], ["O", 0.3278, 0.6819, 0.9642], ["O", 0.4885, 0.9968, 0.6481], ["In", 0.5553, 0.2117, 0.7336], ["O", 0.5619, 0.5959, 0.901], ["O", 0.3239, 0.1638, 0.9632], ["O", 0.1508, 0.9869, 0.9117], ["O", 0.7026, 0.0251, 0.9053], ["O", 0.5013, 0.4964, 0.6491], ["O", 0.6567, 0.8229, 0.9616], ["In", 0.2091, 0.0039, 0.6793], ["O", 0.5451, 0.648, 0.7709], ["O", 0.8428, 0.8067, 0.9081], ["Hf", 0.0436, 0.3701, 0.9347], ["Hf", 0.8082, 0.4442, 0.7813], ["In", 0.3354, 0.8791, 0.7409], ["O", 0.6749, 0.3434, 0.6487], ["O", 0.0011, 0.0014, 0.6482], ["O", 0.8289, 0.4981, 0.7045], ["In", 0.6708, 0.1683, 0.9362], ["O", 0.1605, 0.3105, 0.9631], ["O", 0.846, 0.1659, 0.9627], ["In", 0.6678, 0.5032, 0.6781], ["In", 0.9985, 0.1638, 0.6761], ["In", 0.2017, 0.6249, 0.8828], ["O", 0.9506, 0.5023, 0.8176], ["O", 0.6626, 0.335, 0.9619], ["O", 0.8225, 0.6649, 0.648], ["In", 0.1071, 0.2804, 0.8051], ["In", 0.8406, 0.1551, 0.7387], ["Hf", 0.2093, 0.1748, 0.9294], ["O", 0.3634, 0.2743, 0.8983], ["O", 0.8855, 0.642, 0.8703], ["O", 0.0231, 0.5262, 0.7603], ["O", 0.8379, 0.6569, 0.9603], ["O", 0.3252, 0.1748, 0.6488], ["O", 0.4416, 0.0688, 0.7696], ["O", 0.6049, 0.3947, 0.7643], ["O", 0.1746, 0.8754, 0.8231], ["In", 0.6094, 0.9723, 0.6796], ["In", 0.4938, 0.3697, 0.8063], ["O", 0.1768, 0.6821, 0.715], ["O", 0.5664, 0.8973, 0.8214], ["In", 0.1876, 0.0705, 0.8381], ["O", 0.8607, 0.3191, 0.9142], ["O", 0.6958, 0.4111, 0.8216], ["O", 0.8645, 0.6501, 0.7681], ["O", 0.1672, 0.162, 0.703], ["In", 0.1853, 0.6707, 0.6699], ["In", 0.3344, 0.8851, 0.9355], ["O", 0.8323, 0.1696, 0.6487], ["In", 0.6487, 0.4881, 0.932], ["In", 0.481, 0.4737, 0.7418], ["In", 0.7887, 0.9629, 0.8133], ["In", 0.6508, 0.8081, 0.738], ["O", 0.506, 0.8596, 0.7192], ["O", 0.4134, 0.1856, 0.8342], ["O", 0.9866, 0.3183, 0.7037], ["O", 0.0707, 0.0591, 0.799], ["In", 0.8283, 0.9719, 0.9328], ["In", 0.9953, 0.8294, 0.7938], ["O", 0.2416, 0.4808, 0.9109], ["O", 0.8354, 0.7968, 0.8248], ["O", 0.9143, 0.1665, 0.8314], ["O", 0.3253, 0.4835, 0.7146], ["In", 0.8308, 0.8289, 0.6764], ["O", 0.0199, 0.4387, 0.8685], ["O", 0.3648, 0.0385, 0.7106], ["O", 0.3435, 0.6646, 0.6478], ["O", 0.1589, 0.839, 0.9643], ["O", 0.6596, 0.4008, 0.8912], ["O", 0.3253, 0.3079, 0.7747], ["O", 0.511, 0.0011, 0.9648], ["O", 0.4707, 0.0873, 0.9134], ["In", 0.1422, 0.461, 0.7341], ["O", 0.0006, 0.9859, 0.9612], ["O", 0.4205, 0.7877, 0.9081], ["O", 0.7001, 0.2164, 0.8624], ["O", 0.1284, 0.9, 0.7548], ["O", 0.3363, 0.7819, 0.7838], ["Hf", 0.8347, 0.4447, 0.8573], ["O", 0.4988, 0.4998, 0.9618], ["In", 0.8356, 0.3428, 0.6769], ["In", 0.1682, 0.1189, 0.7508], ["Hf", 0.0077, 0.7969, 0.9286], ["O", 0.0143, 0.4895, 0.9643], ["O", 0.7553, 0.2558, 0.7635], ["In", 0.4157, 0.9795, 0.811], ["O", 0.2117, 0.274, 0.8462], ["O", 0.8141, 0.9955, 0.7021], ["O", 0.0107, 0.845, 0.6977], ["O", 0.7877, 0.9712, 0.7666], ["O", 0.1716, 0.8356, 0.6479], ["O", 0.0562, 0.2509, 0.758], ["O", 0.7214, 0.8796, 0.8627], ["Hf", 0.5073, 0.1956, 0.876], ["In", 0.3322, 0.3539, 0.678], ["O", 0.6721, 0.8463, 0.6492], ["In", 0.4599, 0.649, 0.9357], ["In", 0.3679, 0.448, 0.8728], ["O", 0.1635, 0.3299, 0.6486], ["O", 0.4977, 0.3516, 0.7061]]}, "definitions": "The barrier for holes is the channel's valence edge less the insulator's, and that for electrons is the insulator's conduction edge less the channel's. By our own rule, the glass's valence edge passes over one filled level for every 20 anions, which in oxides usually puts it 0.2 to 0.7 eV under the highest, and with nitrogen can put it further. Its conduction edge passes over up to as many empty levels that are spread over fewer than ten atoms.", "run_times": ["r²SCAN and HSE06 on the channel's crystal (8 atoms): 8 s on 16 vCPUs (Intel Xeon).", "melt, quench and vibrations of the glass with PET-MAD, 6 runs (117 atoms): 931 to 2,139 s each on 4 vCPUs (AMD EPYC, Intel Xeon).", "r²SCAN relaxation of the glass in the DFT code, 6 runs (117 atoms): 132 to 347 s each on 16 vCPUs (AMD EPYC, Intel Xeon).", "levels of the glass in the DFT code, once with HSE06 and twice with dielectric-dependent PBE0, 6 runs (117 atoms): 385 to 1,039 s each on 16 vCPUs (AMD EPYC, Intel Xeon).", "melt and quench of the insulator on the channel with PET-MAD, 10 runs (284 atoms): 746 to 1,629 s each on 16 vCPUs (AMD EPYC, Intel Xeon).", "r²SCAN relaxation of the stack in the DFT code, 10 runs (380 atoms): 308 to 1,079 s each on 16 vCPUs (AMD EPYC, Intel Xeon)."]}